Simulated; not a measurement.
{"formula": "KLiFeCl4", "space_group": "P2_1", "property": "altermagnetism and spin splitting", "method": {"name": "r²SCAN+U+rVV10 (U = 2.5 eV on Fe)", "program": "dft", "known_error": "Its classing of a given order agreed with a second analysis for all 137 antiferromagnets in our tests, and r²SCAN overstated the largest splitting by 40% in the one metal that we set against photoemission (Yang et al., arXiv:2405.12575)."}, "notes": ["These values belong to the calculated collinear order, which may well not be the real one, and another order would have others.", "The remaining notes are on the crystal's structure and ground state.", "In our tests on five chlorides and bromides, the gap in r²SCAN with a U was up to 1.5 eV too narrow.", "r²SCAN+U+rVV10 can choose the wrong magnetic order, or give one to a crystal that really has none.", "With a U, an order of the d orbitals can distort a crystal far more than it really does."], "caution": "Some of these results are doubtful; see the notes after them.", "values": {"is_altermagnet": true, "largest_spin_moment_within_a_sphere_μB": 3.56, "wave_type": "d", "mean_splitting_in_the_top_1_eV_of_filled_states_eV": 0.022, "mean_splitting_in_the_bottom_1_eV_of_empty_states_eV": 0.012, "largest_splitting_in_those_filled_states_eV": 0.166, "is_clearly_below_other_sorts_of_order": false, "best_other_order_less_best_altermagnet_meV_per_magnetic_atom": 0.2}, "structure": {"cell": {"a": 6.053, "b": 6.176, "c": 8.775, "beta": 103.57}, "sites": [["K", "2a", 0.2078, 0, 0.445], ["Li", "2a", 0.2086, 0.8681, 0.8837], ["Fe", "2a", 0.2949, 0.3617, 0.1061], ["Cl", "2a", 0.0208, 0.0271, 0.0881], ["Cl", "2a", 0.1185, 0.494, 0.3198], ["Cl", "2a", 0.4131, 0.6859, 0.7062], ["Cl", "2a", 0.4599, 0.1871, 0.8916]], "relaxed_in": "r²SCAN+U+rVV10 (U = 2.5 eV on Fe)", "starting_structure": "a calculated one from the Alexandria database"}, "ground_state": {"method": "r²SCAN+U+rVV10", "program": "dft", "energy_above_hull_meV_per_atom": 67, "magnetic_order": "antiferromagnetic"}, "notes_on_the_results": {"notes": ["In the calculated order, spins are opposed in all of the Fe–Fe pairs at 4.62 Å and in all at 4.76 Å. The real crystal's pattern can be another.", "It is an altermagnet, of d-wave type. No translation or inversion takes one spin's atoms to the other's, but a twofold screw rotation does. So the two spins' bands are split, with a sign that changes across two surfaces through Γ. Of the orders that were searched, the best that isn't an altermagnet lies within 0.5 meV per Fe of it, which is too close to rank. That compares the best order of each sort on the structure and k-points of the search's rougher runs, and so leaves out what each gains by relaxing. The two oppose about the same shares of the near pairs of spins, so a list of orders by those shares may show them as one. An order that alternates from cell to cell is no altermagnet. For each of the 7 distinct ways to double the cell, the one that is most like this order was also run, with no atom moved from this order's own relaxed structure. The lowest of those, which alternates across the (001) planes, lies within 0.5 meV per Fe of it, which is too close to rank. The energy that is given for the best other order counts the lowest of the doubled cells too.", "The splittings leave out spin–orbit coupling, and are between each band and the same band of the other spin at its k-point. A mean splitting is over a mesh of 251 k-points that is skewed to keep off the planes where symmetry allows no splitting. The largest splitting found in the top 1 eV of the filled states is 0.17 eV, between −1.06 and −0.89 eV from the valence top, at a point near k = (0.2, 0.2, −0.5). Bands are paired in order of energy, which understates a splitting where they cross. Here k is in the reciprocal axes of the conventional cell.", "Its class and wave type belong to the distorted crystal, and can be others in space group P2_1/m, with which the relaxation began.", "The remaining notes are on the crystal's structure and ground state.", "The crystal's relaxation began in space group P2_1/m with 14 atoms in the primitive cell, and didn't keep that symmetry."]}, "run_times": {"this_property": ["r²SCAN+U+rVV10 single point with band energies (14 atoms, 120 k-points, bands at 125 k-points, spin-polarised): 88 s on 16 vCPUs (Intel Xeon).", "r²SCAN+U+rVV10 single point, 8 runs (spin-polarised): from 30 s (28 atoms, 48 k-points) to 84 s (14 atoms, 96 k-points) on 16 vCPUs (Intel Xeon), summing to 8.1 min.", "Together these used 2.6 vCPU-hours."]}}